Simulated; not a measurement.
{"formula": "BaSrMn2O6", "space_group": "P6_3/mmc", "property": "surface energy and band edges", "of": {"face": "(1 0 -1 0)", "termination": "half a plane of Ba2O2, with 2 O at 0.89 Å beneath it as cut"}, "method": {"name": "r²SCAN+U (U = 1.7 eV on Mn) on a slab, with HSE06 for the band edges that are marked so", "program": "dft", "known_error": "Magnets with a gap are untested, and on ten faces of other crystals ionisation energies were on average 0.8 eV too low in r²SCAN and 0.4 eV off in HSE06, and up to 1.7 and 1.1 too low. No slab in those tests had a U."}, "notes": ["The slab was started in the crystal's magnetic order, and no other was tried at the face.", "The band edges are the crystal's own, and leave out the face's states in the gap.", "The moments are sizes, for each element's outermost atoms, however deep those lie. Each is within a sphere whose radius is about 0.4 of its atom's shortest bond, so a change in that bond at the face changes the value by that alone.", "The cut leaves half of one plane on each side, and a face that ends in a whole plane can have very different values.", "The cut breaks 19.7 Ba–O (2.78 to 2.89 Å), 11.8 Sr–O (2.79 Å) and 3.9 Mn–O (1.90 Å) bonds per nm², for the two new faces together.", "With a U, the d or f electrons at a face may have several states, and no other was sought.", "The slab is bare and stoichiometric. A learned potential (PET-OMat) chose its cut and starting positions, from which r²SCAN+U relaxed it, with its middle held. A reconstruction may have been missed.", "The remaining notes are on the crystal's structure and ground state.", "In our tests on oxides, the gap in r²SCAN with a U missed measured ones by 0.5 eV on average, and was about as often too wide as too narrow.", "r²SCAN+U can choose the wrong magnetic order, or give one to a crystal that really has none."], "structure": {"cell": {"a": 5.566, "c": 9.108}, "sites": [["Ba", "2a", 0, 0, 0], ["Sr", "2c", "1/3", "2/3", 0.25], ["Mn", "4f", "1/3", "2/3", 0.6122], ["O", "6g", 0.5, 0, 0], ["O", "6h", 0.8146, 0.6292, 0.25]], "relaxed_in": "r²SCAN+U (U = 1.7 eV on Mn)", "starting_structure": "a calculated one from the Materials Project", "slab": {"atoms": 100, "thickness_A": 24.1, "surface_cell": {"a": 5.57, "b": 9.11, "gamma": 90.0}}}, "values": {"surface_energy_J_per_m2": 0.99, "ionisation_energy_eV": 4.51, "electron_affinity_eV": 2.24, "ionisation_energy_hse06_eV": 5.27, "electron_affinity_hse06_eV": 1.83, "gap_at_face_eV": 1.86, "filled_surface_states_above_valence_top_eV": 0.15, "empty_surface_states_below_conduction_bottom_eV": 0.27, "tensile_surface_stress_averaged_over_directions_N_per_m": 0.6, "outer_atoms_move_out_from_slab_middle_A": {"Ba": -0.14, "O": -0.24}, "moment_within_spheres_of_topmost_atoms_μB": {"Mn": 2.45}, "their_moment_within_spheres_in_the_crystal_μB": {"Mn": 2.54}}, "ground_state": {"method": "r²SCAN+U", "program": "dft", "energy_above_hull_meV_per_atom": 2, "magnetic_order": "antiferromagnetic"}, "run_times": {"this_property": ["The learned potential PET-OMat, first guess at the structure, which DFT may not use (20 atoms): 10 s on 4 vCPUs (AMD EPYC).", "The learned potential PET-OMat, screening and relaxations of candidate slabs, 4 runs: from 88 s (at most 96 atoms, 1 face) to 8.0 min (at most 200 atoms, 7 faces) on 16 vCPUs, summing to 16 min.", "r²SCAN+U relaxation in a fixed cell (60 atoms, 6 k-points, spin-polarised, cell with vacuum, 6 steps): 3.7 min on 4 vCPUs (Intel Xeon Platinum 8488C).", "r²SCAN+U relaxation in a fixed cell, 4 runs (6 k-points, spin-polarised, cell with vacuum): from 54 s (60 atoms, 6 steps) to 4.8 min (120 atoms, 8 steps) on 16 vCPUs (AMD EPYC), summing to 11 min.", "r²SCAN+U relaxation in a fixed cell (80 atoms, 6 k-points, spin-polarised, cell with vacuum, 7 steps): 9 s on one H100 GPU.", "r²SCAN+U single point, 4 runs (spin-polarised): from 44 s (20 atoms, 64 k-points) to 3.1 min (60 atoms, 12 k-points, cell with vacuum) on 4 vCPUs (Intel Xeon), summing to 6.3 min.", "r²SCAN+U single point, 8 runs (spin-polarised, cell with vacuum): from 30 s (60 atoms, 6 k-points) to 3.8 min (120 atoms, 8 k-points) on 16 vCPUs (AMD EPYC), summing to 12 min.", "r²SCAN+U single point (80 atoms, 8 k-points, spin-polarised, cell with vacuum): 6 s on one H100 GPU.", "r²SCAN+U single point with band energies, 3 runs (spin-polarised, cell with vacuum): from 7.0 min (120 atoms, 8 k-points, bands at 22 k-points) to 8.1 min (100 atoms, 12 k-points, bands at 18 k-points) on 16 vCPUs, summing to 22 min.", "r²SCAN+U single point with band energies (20 atoms, 48 k-points, bands at 1 k-point, spin-polarised): 26 s on 4 vCPUs (Intel Xeon).", "HSE06 single point with band energies (20 atoms, 48 k-points, bands at 2 k-points, spin-polarised): 71 s on 16 vCPUs (AMD EPYC).", "HSE06 single point, 3 runs (spin-polarised, cell with vacuum): from 3.7 min (80 atoms, 3 k-points) to 5.0 min (60 atoms, 6 k-points) on 16 vCPUs (AMD EPYC), summing to 13 min.", "Together these used 21 vCPU-hours and 15 s of an H100.", "These runs were for 3 cuts of its faces together."]}}